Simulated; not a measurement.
{"formula": "(NH4)2MnCl6", "space_group": "I4/m", "property": "magnetic ground state among collinear orders", "method": {"name": "r²SCAN+U+rVV10 (U = 1.7 eV on Mn)", "program": "dft", "known_error": "On oxides and halides with a U in our tests, it told rightly whether a magnet has a net moment or is an antiferromagnet in 158 of 184, missed measured ordered moments by 0.3 μB on average, and gave an order to 10 of 11 that really have none. Its competing phases and elements may have used any of our builds. Put on one zero, their energies agreed within 0.13 meV per atom in nine of ten, but about one magnetic run in fifty ended in another state."}, "notes": ["The moments are spins alone, and a site's is that within a sphere whose radius is about 0.4 of its atom's shortest bond.", "A label such as Cl1 counts that element's sites, in the structure's order.", "In our tests on five chlorides and bromides, the gap in r²SCAN with a U was up to 1.5 eV too narrow."], "caution": "Some of these results are doubtful; see the notes after them.", "structure": {"cell": {"a": 6.919, "c": 9.47}, "sites": [["N", "4d", 0, 0.5, 0.25], ["H", "16i", 0.0929, 0.4227, 0.1871], ["Mn", "2a", 0, 0, 0], ["Cl", "4e", 0, 0, 0.2404], ["Cl", "8h", 0.2318, 0.2378, 0]], "relaxed_in": "r²SCAN+U+rVV10 (U = 1.7 eV on Mn)", "starting_structure": "a calculated one, made by putting other elements into a structure from the Materials Project or the Crystallography Open Database and relaxing it with the learned potential PET-OMat"}, "values": {"magnetic_order": "antiferromagnetic", "kind_of_order_is_decided_in_this_method": true, "net_moment_μB_per_formula_unit": 0.0, "site_moments_μB": {"Mn": [3.15, -3.15], "Cl1": [0.04, -0.04], "Cl2": [0.06, -0.06]}, "list_of_orders": [{"order": "the ground state's order (spins opposed in all of the Mn–Mn pairs at 6.81 Å and none at 6.92 Å)", "energy_meV_per_magnetic_atom": -4.4}, {"order": "spins opposed in half of the Mn–Mn pairs at 6.81 Å and all at 6.92 Å", "energy_meV_per_magnetic_atom": -3.5}, {"order": "spins opposed in half of the Mn–Mn pairs at 6.81 Å and half at 6.92 Å", "energy_meV_per_magnetic_atom": -3.2}, {"order": "parallel spins", "energy_meV_per_magnetic_atom": 0}]}, "ground_state": {"method": "r²SCAN+U+rVV10", "program": "dft", "energy_above_hull_meV_per_atom": 0}, "notes_on_the_results": {"notes": ["By their coarse meshes of k-points, the list's energies can be several meV off.", "Spins are opposed in all of the Mn–Mn pairs at 6.81 Å and in none at 6.92 Å. The spins form alternating (001) layers, 4.7 Å apart. With its spins parallel, the net moment is 3.00 μB per formula unit, which counts the spin outside the spheres too.", "This is the lowest state found from four collinear starts. The list's distances and energies, per Mn, are from rougher runs with fewer k-points, on the structure relaxed from parallel spins. With the full k-points, and relaxed only where that promised a gain, this state lies 4.3 meV per Mn below parallel spins. Relaxing this order promised next to no gain, so its structure is the one to which the parallel start relaxed."]}}